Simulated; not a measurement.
{"formula": "PuSi2", "space_group": "I4_1/amd", "property": "orbital make-up of the electronic states", "method": {"name": "r²SCAN, with Löwdin's projections of the states", "program": "our DFT code", "known_error": "In our tests on 61 crystals, our DFT code and VASP agreed within 0.05 eV on a centre and 1 point on a share nine times in ten, but another choice of orbitals often changes a share by 10 to 60% of itself, and typically moves a centre by 0.1 eV, or by 0.3 for an early metal's d and 0.7 for a metal's p."}, "notes": ["Our DFT code projects the states on free atoms' orbitals, made orthogonal by Löwdin's method, and our own script averages over energy, so counts and shares are approximate.", "A shell's centre is the mean energy of the middle 80% of its filled states, over all its element's atoms, and its marks are the means around their 10% and 90% points. Its count includes its share of the bonds, so a formally empty shell has one too.", "Energies are from the Fermi level, and states are counted down to −12 eV, or −17 for Pu 6d and Si 3p. A shell may have gaps between its marks, so its centre is a mean and needn't be a level. Weight in a distant band can pull a mark far out, and the centre too.", "In reality the 5f states of Pu are much changed by spin–orbit coupling and by correlation, which are left out, so their figures are only a rough guide.", "Densities of states are of both spins, and are converged to about 5%, except beside narrow peaks and in dips. Those at the Fermi level are averaged over about 0.1 eV, so beside a steep edge they take in its tail.", "The rest of the states lies in shells that aren't named, such as most elements' outer s, or in no orbital, as between the atoms. Most metals' empty p shells aren't projected on, so their neighbours' counts and shares take in part of that weight.", "The d shell of Pu is wide enough to take in part of the neighbours' states, so its weight in the filled states and at the Fermi level can be too high.", "The remaining notes are on the crystal's structure and ground state.", "A real form can lie above another if it is made at high pressure or temperature. DFT can also misrank two forms, as r²SCAN puts rutile above anatase, and hcp Co above bcc.", "A partly filled 5f shell has several states in r²SCAN, and a calculation can end in one that is up to 0.1 eV per atom above the lowest, with another gap and another ranking of the magnetic orders. In our tests, r²SCAN's volumes for metals with moments on plutonium ran from 6% too small to 10% too large.", "The ground state's moments on plutonium are the spins alone, without the orbital moments that spin–orbit coupling brings. The real moments on plutonium, and their order, may be quite different, and in many such metals they vanish.", "DFT can miss strong correlation in the 5f bands of plutonium, so the real states at the Fermi level may be quite different.", "r²SCAN can give a metal moments that are too large, or that the real one lacks, and can choose the wrong order."], "caution": "The crystal's structure or ground state is in some doubt; see the notes after the results.", "values": {"filled_shells": {"Pu 6d": {"electrons_per_atom": 2.6, "centre_eV": -3.59, "lower_mark_eV": -9.9, "upper_mark_eV": -0.7}, "Pu 5f": {"electrons_per_atom": 5.5, "centre_eV": -0.85, "lower_mark_eV": -1.7, "upper_mark_eV": -0.3}, "Si 3p": {"electrons_per_atom": 2.6, "centre_eV": -4.06, "lower_mark_eV": -8.3, "upper_mark_eV": -1.4}}, "states_at_the_fermi_level_per_eV_per_atom": 0.47, "mean_states_per_eV_per_atom_in_ranges_from_the_fermi_level": {"−1.5 to 0 eV": 1.39, "−0.3 to 0 eV": 0.89, "0 to 0.3 eV": 0.74, "0 to 1.5 eV": 0.76}, "shares_at_the_fermi_level_percent": {"Pu 5f": 69, "Pu 6d": 15, "Si 3p": 12, "the rest": 4}, "states_at_the_fermi_level_per_eV_per_atom_of_its_element": {"Pu 6d": 0.21, "Pu 5f": 0.97, "Si 3p": 0.084}}, "structure": {"origin_choice": 2, "cell": {"a": 4.029, "c": 13.968}, "sites": [["Pu", "4a", 0, 0.75, 0.125], ["Si", "8e", 0, 0.25, 0.292]], "relaxed_in": "r²SCAN", "starting_structure": "a measured one from the Crystallography Open Database"}, "ground_state": {"method": "r²SCAN", "program": "our DFT code", "energy_above_hull_meV_per_atom": 21, "magnetic_order": "antiferromagnetic"}, "notes_on_the_results": {"notes": ["Within 1.5 eV of the Fermi level the density of states, per eV and atom and averaged over about 0.1 eV, is highest (2.21) at −1.20 eV. It stays above half of that from −1.38 to −1.02 eV. Within 1.5 eV of the Fermi level it is lowest (0.46) at +0.05 eV.", "The remaining notes are on the crystal's structure and ground state.", "Its volume ends 5% larger than in the measured structure from which it began, which is beyond the usual error.", "The crystal lies 21 meV per atom above another structure of this formula, one from the Materials Project in space group P6/mmm.", "In its magnetic order, a distortion strains the crystal by up to 0.5%, which is averaged out in the structure that is given.", "Spin–orbit coupling takes the ground state's density of states at the Fermi level from 0.47 to 0.96 per eV per atom. So large a change may come from a sharp peak, and is then unreliable."]}, "run_times": {"this_property": ["Our DFT code, r²SCAN single point with density of states (12 atoms, 405 k-points, 2,601-point k-mesh for the density of states, spin-polarised): 89 s on 16 vCPUs (AMD EPYC)."]}}